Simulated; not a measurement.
{"formula": "C7H15F6N2O2P", "space_group": "P2_1", "property": "Bader charges", "method": {"name": "r²SCAN+rVV10, with Bader's analysis of the density", "program": "our DFT code", "known_error": "In our tests on over 100 crystals, our DFT code's and VASP's mean charges of an element differed by 0.01 e in the median, and by about 0.3 e at most, in perchlorates, where our DFT code's match a calculation with all the electrons."}, "notes": ["Sites are numbered by element in the order of the structure's list, and are given only where an element's atoms differ by 0.05 e or more.", "A Bader charge is not an oxidation state: in a salt it's usually smaller, and in an alloy it also counts how the atoms share the space.", "Our own script averages the atoms' charges, and gives any maximum of the density on a bond between two like atoms of a non-metal or metalloid to those atoms.", "The remaining notes are on the crystal's structure and ground state.", "In a crystal of molecules, the gap in r²SCAN+rVV10 was typically 35 to 45% narrower than by G₀W₀ in our tests."], "caution": "The crystal's structure or ground state is in some doubt; see the notes after the results.", "structure": {"cell": {"a": 6.251, "b": 7.971, "c": 11.326, "beta": 104.77}, "sites": [["C", "2a", -0.0034, 0, 0.2119], ["C", "2a", 0.0812, 0.4185, 0.9121], ["C", "2a", 0.2743, 0.7831, 0.1156], ["C", "2a", 0.2932, 0.0614, 0.3923], ["C", "2a", 0.3295, 0.8383, 0.2461], ["C", "2a", 0.3305, 0.1391, 0.1863], ["C", "2a", 0.4728, 0.6175, 0.552], ["H", "2a", 0.0702, 0.6264, 0.7913], ["H", "2a", 0.0635, 0.4252, 0.7222], ["H", "2a", 0.1794, 0.5166, 0.5028], ["H", "2a", 0.1823, 0.1649, 0.3981], ["H", "2a", 0.3509, 0.5357, 0.9458], ["H", "2a", 0.2498, 0.953, 0.4403], ["H", "2a", 0.2506, 0.7565, 0.2996], ["H", "2a", 0.2746, 0.2629, 0.2056], ["H", "2a", 0.2664, 0.1135, 0.0893], ["H", "2a", 0.3084, 0.6493, 0.1148], ["H", "2a", 0.3716, 0.8473, 0.0618], ["H", "2a", 0.4348, 0.7314, 0.5964], ["H", "2a", 0.47, 0.6487, 0.4578], ["H", "2a", 0.49, 0.6337, 0.7872], ["H", "2a", 0.4925, 0.338, 0.7151], ["P", "2a", 0.1711, -0.0053, 0.7218], ["O", "2a", 0.0443, 0.8023, 0.0528], ["O", "2a", 0.3203, 0.4868, 0.557], ["N", "2a", 0.2723, 0.4446, 0.9816], ["N", "2a", 0.243, 0.0116, 0.2588], ["F", "2a", 0.079, 0.1348, 0.615], ["F", "2a", 0.0925, 0.8478, 0.6198], ["F", "2a", 0.0702, 0.4908, 0.2511], ["F", "2a", 0.2493, 0.1418, 0.8199], ["F", "2a", 0.2574, 0.8545, 0.8255], ["F", "2a", 0.4094, -0.0019, 0.6912]], "relaxed_in": "r²SCAN+rVV10", "starting_structure": "a measured one from the Crystallography Open Database"}, "values": {"mean_charges_e": {"C": 0.47, "H": 0.15, "P": 3.99, "O": -1.15, "N": -1.13, "F": -0.83}, "charges_of_unlike_sites_e": {"C1": 0.24, "C2": 1.42, "C3": 0.43, "C4": 0.23, "C5": 0.24, "C6": 0.23, "C7": 0.52, "H1": 0.13, "H2": 0.11, "H3": 0.61, "H4": 0.11, "H5": 0.37, "H6": 0.07, "H7": 0.08, "H8": 0.13, "H9": 0.09, "H10": 0.14, "H11": 0.08, "H12": 0.06, "H13": 0.06, "H14": 0.07, "H15": 0.13, "N1": -1.23, "N2": -1.03}, "mean_basin_volumes_Å3": {"C": 7.3, "H": 5.1, "P": 2.1, "O": 15.6, "N": 12.5, "F": 14.3}}, "ground_state": {"method": "r²SCAN+rVV10", "program": "our DFT code", "energy_above_hull_meV_per_atom": 186, "magnetic_order": "none"}, "notes_on_the_results": {"notes": ["The remaining notes are on the crystal's structure and ground state.", "The crystal's relaxation moved far from the starting structure."]}, "run_times": {"this_property": ["Our DFT code, r²SCAN+rVV10 single point with Bader charges (66 atoms, 72 k-points): 49 s on 16 vCPUs (AMD EPYC)."]}}